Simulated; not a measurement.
{"formula": "TmH2", "space_group": "Fm-3m", "property": "phonon spectrum", "method": {"name": "harmonic phonons by finite displacements in r²SCAN", "program": "Our DFT code for the forces and phonopy 4.13 for the interpolation, with our own scripts for the force constants and sums", "known_error": "In our tests on crystals that r²SCAN makes metals without moments, the entropy at 298 K was typically 2% from the measured one and at worst 13% too low (13 crystals), the highest optical frequency at Γ, without any longitudinal shift, typically 4% and at worst 14% (14), and the zone's boundary wasn't tested."}, "notes": ["The force constants are from frozen waves at 11 distinct wavevectors, on a superlattice that is at least 17 Å across.", "The electrons are smeared by 0.15 eV, which weakens any anomaly that comes from the Fermi surface.", "The sums over the modes are given whether or not the crystal survives to each temperature, and leave out anharmonicity, thermal expansion and the electrons' part.", "The sums also lack the part of the 4f electrons that are held in the core.", "The k-points can move a metal's low modes far: in our tests a denser mesh raised one by half in one metal, and made a large imaginary one real in another.", "An instability that the Fermi surface causes between the calculated wavevectors could be missed, as could a weak one to a uniform strain.", "The Debye temperature is that of a Debye spectrum with the same mean frequency, and can lie far from the usual one, which rests on the sound waves.", "The dispersion's lines are in the reciprocal axes of the conventional cell, and run from Γ up to the wave that doubles the primitive cell. A point with * is interpolated, which is least sure for the lowest branches, and can make a real mode imaginary.", "Our tests of these vibrations against measurement had no crystal with a partly filled 4f shell in the core.", "The remaining notes are on the crystal's structure and ground state.", "Tm is calculated as trivalent, with its 4f electrons held in the core, so their moment and levels are left out. Its PAW file is pslibrary's, regenerated with an added f projector that was set by agreement with VASP."], "values": {"has_imaginary_modes": false, "highest_frequency_cm-1": 1228, "optical_frequencies_at_gamma_cm-1": [970, 970, 970, 1205, 1205, 1205], "frequencies_at_zone_boundary_cm-1": {"L": [91, 91, 125, 1012, 1016, 1016, 1127, 1127, 1151], "X": [120, 120, 165, 988, 1054, 1054, 1114, 1114, 1189]}, "dispersion_cm-1": {"(ζ, 0, 0)": {"ζ = 0": [0, 0, 0, 970, 970, 970, 1205, 1205, 1205], "ζ = 1/4*": [47, 47, 67, 973, 973, 1015, 1178, 1193, 1193], "ζ = 1/2": [89, 89, 113, 986, 986, 1083, 1099, 1170, 1170], "ζ = 3/4*": [112, 112, 138, 1018, 1021, 1021, 1127, 1139, 1139], "ζ = 1": [120, 120, 165, 988, 1054, 1054, 1114, 1114, 1189]}, "(ζ, ζ, 0)": {"ζ = 0": [0, 0, 0, 970, 970, 970, 1205, 1205, 1205], "ζ = 1/4": [50, 68, 93, 973, 982, 1042, 1157, 1182, 1186], "ζ = 1/2": [87, 120, 120, 990, 1027, 1058, 1113, 1127, 1171], "ζ = 3/4": [106, 119, 153, 989, 1041, 1075, 1086, 1089, 1213], "ζ = 1": [120, 120, 165, 988, 1054, 1054, 1114, 1114, 1189]}, "(ζ, ζ, ζ)": {"ζ = 0": [0, 0, 0, 970, 970, 970, 1205, 1205, 1205], "ζ = 1/8*": [34, 34, 63, 972, 972, 1002, 1186, 1196, 1196], "ζ = 1/4*": [68, 68, 109, 986, 986, 1058, 1142, 1175, 1175], "ζ = 3/8*": [87, 87, 126, 1006, 1006, 1057, 1126, 1146, 1146], "ζ = 1/2": [91, 91, 125, 1012, 1016, 1016, 1127, 1127, 1151]}}, "density_of_states": {"bin_width_cm-1": 100, "percent_of_modes": [13, 21, 0, 0, 0, 0, 0, 0, 0, 9, 30, 26, 2]}, "mean_frequency_cm-1": 756, "mean_frequency_by_element_cm-1": {"Tm": 111, "H": 1079}, "debye_temperature_of_the_mean_frequency_K": 1450, "widest_gap_cm-1": 805, "branch_groups": [{"branches": 3, "range_cm-1": [0, 165], "kinetic_energy_percent": {"Tm": 100}}, {"branches": 6, "range_cm-1": [970, 1228], "kinetic_energy_percent": {"H": 100}}], "zero_point_energy_meV_per_atom": 140.6, "vibrational_free_energy_meV_per_atom": {"50 K": 140, "100 K": 138, "200 K": 129, "298 K": 116, "600 K": 54, "1000 K": -70}, "vibrational_entropy_J_per_K_mol_atoms": {"50 K": 1.9, "100 K": 5.7, "200 K": 10.9, "298 K": 14.7, "600 K": 24.6, "1000 K": 35.0}, "isochoric_heat_capacity_J_per_K_mol_atoms": {"50 K": 4.0, "100 K": 6.8, "200 K": 8.3, "298 K": 10.7, "600 K": 18.1, "1000 K": 21.9}, "isochoric_specific_heat_at_298_K_J_per_g_K": 0.187, "mean_on_site_force_constant_N_per_m": {"Tm": 154, "H": 69}, "rms_displacement_along_one_axis_at_298_K_Å": {"Tm": 0.07, "H": 0.134}, "rms_displacement_along_one_axis_at_0_K_Å": {"Tm": 0.031, "H": 0.126}}, "structure": {"cell": {"a": 5.06}, "sites": [["Tm", "4a", 0, 0, 0], ["H", "8c", 0.25, 0.25, 0.25]], "relaxed_in": "r²SCAN", "starting_structure": "a measured one from the Crystallography Open Database"}, "ground_state": {"method": "r²SCAN", "program": "our DFT code", "energy_above_hull_meV_per_atom": 0, "magnetic_order_without_4f_moments": "none"}, "notes_on_the_results": {"notes": ["The zone's boundary is listed only where a wave doubles the cell. The softest mode there has 100% of its kinetic energy on Tm, and moves the atoms mostly across the wavevector. Tm moves furthest."]}, "run_times": {"this_property": ["Our DFT code, r²SCAN single point (3 atoms, 16×16×16 k-mesh): 5 s on 4 vCPUs (AMD EPYC).", "Our DFT code, r²SCAN single point, 22 runs: from 11 s (3 atoms, 16×16×16 k-mesh) to 1.7 min (24 atoms, 512 k-points) on 16 vCPUs (Intel Xeon), summing to 19 min.", "phonopy, phonon spectrum and thermal properties from given force constants (3 atoms): 3 s on 4 vCPUs (AMD EPYC).", "phonopy, phonon density of states from given force constants (3 atoms): 5 s on 4 vCPUs (AMD EPYC).", "phonopy, phonon dispersion from given force constants (3 atoms): 2 s on 4 vCPUs (AMD EPYC).", "Together these used 5.2 vCPU-hours."]}}